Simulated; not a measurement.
{"formula": "La5Ni2Al3", "space_group": "Cmcm", "property": "vacancy", "of": {"defect": "Ni vacancy", "charge": 0}, "method": {"name": "r²SCAN supercell, relaxed in a fixed cell", "program": "dft", "known_error": "In 25 pure metals the vacancy's energy was 0.3 eV from the measured one on average and up to 1.1 eV off; no alloy or metallic compound was checked, and of magnetic compounds only two oxides, whose O vacancies were 0.3 and 0.9 eV too high."}, "notes": ["Those differ slightly, which adds to the error of any difference between the runs, and can by itself fail a check.", "It is in a supercell of 60 atoms that repeats every 10.4 Å.", "In the compound the chemical potential of Ni is at most its element's, and wherever it is lower, the vacancy costs less by as much."], "structure": {"cell": {"a": 14.283, "b": 6.885, "c": 10.439}, "sites": [["La", "4c", 0, 0.1051, 0.25], ["La", "8e", 0.3751, 0, 0], ["La", "8g", 0.2168, 0.7552, 0.25], ["Ni", "8f", 0, 0.1699, 0.5606], ["Al", "4c", 0, 0.6209, 0.25], ["Al", "8e", 0.1459, 0, 0]], "relaxed_in": "r²SCAN", "starting_structure": "a calculated one from the Materials Project"}, "values": {"formation_energy_with_its_atom_put_in_its_element_eV": 1.31, "the_same_with_no_atom_moved_eV": 1.41, "element_as": "ferromagnetic fcc Ni (space group Fm-3m)", "change_of_net_moment_muB": 0.0}, "ground_state": {"method": "r²SCAN", "program": "dft", "energy_above_hull_meV_per_atom": 3, "magnetic_order": "none"}, "notes_on_the_results": {"notes": ["Relaxing moves the nearest atoms: 3 Al by 0.06 Å outwards on average; 1 Ni by 0.06 Å outwards; 1 La by 0.18 Å inwards.", "A learned potential (PET-OMat) gave DFT its first guess, and found no other low minimum by pushing the atoms around this vacancy."]}, "run_times": {"this_property": ["The learned potential PET-OMat, relaxations of a supercell with a vacancy (59 atoms, 1 defect position): 27 s on 16 vCPUs (AMD EPYC).", "r²SCAN relaxation in a fixed cell, 2 runs (16 k-points): 85 s (60 atoms, 4 steps) and 2.5 min (59 atoms, 5 steps) on 16 vCPUs (Intel Xeon).", "r²SCAN single point, 2 runs (59 atoms, 16 k-points, spin-polarised): 3.0 to 3.6 min each on 16 vCPUs (AMD EPYC).", "r²SCAN single point, 2 runs: 20 s (20 atoms, 48 k-points) and 3.7 min (59 atoms, 16 k-points) on 4 vCPUs.", "r²SCAN single point (59 atoms, 90 k-points): 8 s on one H100 GPU.", "r²SCAN single point (20 atoms, 270 k-points): 23 min on 4 vCPUs (Intel Xeon Platinum 8175M).", "Together these used 4.7 vCPU-hours and 8 s of an H100.", "Its runs, timed or not, include those on the perfect crystal, but not any shared ones behind its element's energy."]}}